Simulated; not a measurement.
{"formula": "MgPd6Pt", "space_group": "P4/mmm", "property": "orbital make-up of the electronic states", "method": {"name": "r²SCAN, with Löwdin's projections of the states", "program": "our DFT code", "known_error": "In our tests on 61 crystals, our DFT code and VASP agreed within 0.05 eV on a centre and 1 point on a share nine times in ten, but another choice of orbitals often changes a share by 10 to 60% of itself, and typically moves a centre by 0.1 eV, or by 0.3 for an early metal's d and 0.7 for a metal's p."}, "notes": ["Our DFT code projects the states on free atoms' orbitals, made orthogonal by Löwdin's method, and our own script averages over energy, so counts and shares are approximate.", "A shell's centre is the mean energy of the middle 80% of its filled states, over all its element's atoms, and its marks are the means around their 10% and 90% points. Its count includes its share of the bonds, so a formally empty shell has one too.", "Energies are from the Fermi level, and states are counted down to −12 eV. A shell may have gaps between its marks, so its centre is a mean and needn't be a level. Weight in a distant band can pull a mark far out, and the centre too.", "Densities of states are of both spins, and are converged to about 5%, except beside narrow peaks and in dips. Those at the Fermi level are averaged over about 0.1 eV, so beside a steep edge they take in its tail.", "The rest of the states lies in shells that aren't named, such as most elements' outer s, or in no orbital, as between the atoms. Most metals' empty p shells aren't projected on, so their neighbours' counts and shares take in part of that weight.", "These states are calculated without spin–orbit coupling, which would split Pt 5d."], "caution": "The crystal's structure or ground state is in some doubt; see the notes after the results.", "structure": {"cell": {"a": 5.494, "c": 3.997}, "sites": [["Mg", "1a", 0, 0, 0], ["Pd", "2f", 0, 0.5, 0], ["Pd", "4k", 0.2505, 0.2505, 0.5], ["Pt", "1c", 0.5, 0.5, 0]], "relaxed_in": "r²SCAN", "starting_structure": "a calculated one from the Alexandria database"}, "values": {"filled_shells": {"Pd 4d": {"electrons_per_atom": 9.3, "centre_eV": -2.6, "lower_mark_eV": -4.7, "upper_mark_eV": -0.6}, "Pt 5d": {"electrons_per_atom": 9.0, "centre_eV": -2.81, "lower_mark_eV": -5.0, "upper_mark_eV": -0.4}}, "states_at_the_fermi_level_per_eV_per_atom": 1.29, "mean_states_per_eV_per_atom_in_ranges_from_the_fermi_level": {"−1.5 to 0 eV": 1.56, "−0.3 to 0 eV": 1.57, "0 to 0.3 eV": 0.83, "0 to 1.5 eV": 0.39}, "shares_at_the_fermi_level_percent": {"Pd 4d": 76, "Pt 5d": 17, "the rest": 7}, "states_at_the_fermi_level_per_eV_per_atom_of_its_element": {"Pd 4d": 1.31, "Pt 5d": 1.73}}, "ground_state": {"method": "r²SCAN", "program": "our DFT code", "energy_above_hull_meV_per_atom": 41, "magnetic_order": "ferromagnetic", "kind_of_order_is_decided_in_this_method": false}, "notes_on_the_results": {"notes": ["Within 1.5 eV of the Fermi level the density of states, per eV and atom and averaged over about 0.1 eV, is highest (2.09) at −1.45 eV. Within 1.5 eV of the Fermi level it is lowest (0.25) at +1.40 eV.", "The remaining notes are on the crystal's structure and ground state.", "The crystal lies 41 meV per atom above another structure of this formula, one built by analogy with a form of LiPd₆Pt, in space group Fm-3m.", "The magnetic order is undecided, since the lowest states are too close to rank with confidence. DFT often gives a metal weak moments that the real one lacks, so this one's may not be real.", "The moments vanish in a run with spin–orbit coupling, so the magnetic order that is given may exist only without it."]}, "run_times": {"this_property": ["Our DFT code, r²SCAN single point with density of states (8 atoms, 441 k-points, 2,448-point k-mesh for the density of states, spin-polarised): 29 s on 16 vCPUs (AMD EPYC)."]}}